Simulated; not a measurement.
{"formula": "HfTiRh2", "space_group": "P4/mmm", "property": "plasma frequency and Fermi velocity", "method": {"name": "r²SCAN", "program": "The DFT code and BoltzTraP2 26.3.1", "known_error": "In our tests on 28 metals, its plasma frequencies missed the measured ones by 13% in the median and were mostly too high, most of all in the magnets Fe and FeSn, at 1.7 and 2.6 times the measured."}, "notes": ["BoltzTraP2 interpolated the bands from 4960 irreducible k-points. The sums over the Fermi surface are at 300 K, without spin–orbit coupling. The plasma frequency is Drude's, unscreened. All electrons are taken to have one mean free path λ, which isn't calculated. Correlations that make electrons heavier are left out."], "structure": {"cell": {"a": 3.018, "c": 6.976}, "sites": [["Hf", "1a", 0, 0, 0], ["Ti", "1b", 0, 0, 0.5], ["Rh", "2h", 0.5, 0.5, 0.2778]], "relaxed_in": "r²SCAN", "starting_structure": "a calculated one from the Alexandria database"}, "values": {"plasma_frequency_eV": 4.68, "rms_fermi_velocity_1e5_m_per_s": 3.85, "resistivity_times_mean_free_path_1e-16_ohm_m2": 9.75, "lowest_plasma_frequency_eV": 4.5, "highest_plasma_frequency_eV": 5.03, "resistivity_times_mean_free_path_along_best_axis_1e-16_ohm_m2": 7.79, "resistivity_times_mean_free_path_along_worst_axis_1e-16_ohm_m2": 11.1}, "ground_state": {"method": "r²SCAN", "program": "dft", "energy_above_hull_meV_per_atom": 61, "magnetic_order": "none"}, "notes_on_the_results": {"notes": ["The plasma frequency is 4.50 eV in the ab plane and 5.03 along c, with a root mean square of 4.68. On their own k-mesh, these sums have 0.90 states per eV and atom at the Fermi level.", "The resistivity times λ is 11.1 × 10⁻¹⁶ Ω m² in the ab plane and 7.79 along c, with a harmonic mean of 9.75."]}, "run_times": {"this_property": ["r²SCAN single point with band energies, 7 runs (4 atoms, 648 k-points): from 9 s (bands at 320 k-points) to 14 s (bands at 288 k-points) on 4 vCPUs (Intel Xeon), summing to 78 s.", "r²SCAN single point with band energies, 4 runs (4 atoms, 648 k-points): from 9 s (bands at 1,653 k-points) to 15 s (bands at 1,654 k-points) on 16 vCPUs, summing to 47 s.", "BoltzTraP2, band interpolation and Boltzmann transport, 4 runs (4 atoms): from 9 s (8 bands, 126 irreducible k-points) to 35 s (6 bands, 1,792 irreducible k-points) on 4 vCPUs (AMD EPYC), summing to 73 s.", "BoltzTraP2, band interpolation and Boltzmann transport (4 atoms, 6 bands, 4,960 irreducible k-points): 4.0 min on 32 vCPUs (AMD EPYC).", "Together these used 2.5 vCPU-hours."]}}